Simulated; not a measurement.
{"fragment": "Mo((CH3)3CN)2(N(CH3)2)2", "formula": "MoC12H30N4", "covered_by": "B*, 27 in the cell, or 16.2 a nm²", "face": "Mo(321)", "about": "Part of a network of reactions for the thermal atomic layer deposition of Mo on itself. The slab was cut from the crystal at rev-vdW-DF2's lattice (a = 3.149 Å), and is 8.2 Å thick, with its lowest 45% of atoms held. It has narrow (110) terraces, between close-packed steps. In rev-vdW-DF2's tests of this slab with Cl, CO and an adatom, a finer k-mesh than the energies' moved an energy of adsorption by up to 0.02 eV (0.9%), a wider cell (where the site was the same) by 0.010 eV (0.5%), and more held layers by 0.007 eV (0.4%), where the percentages are of those energies' mean size.", "method": "Plane-wave PAW DFT in our DFT code. rev-vdW-DF2 made the structures and vibrations, from starts that learned potentials proposed, and r²SCAN+rVV10, optB88-vdW and RPBE are single points on those structures. optB88-vdW is close kin to rev-vdW-DF2, so their agreement shows little. RPBE has no dispersion, so it binds large fragments too weakly, to the slab and to each other. A star marks what is adsorbed. Energies are electronic, with no zero-point energy unless they say so. PET-MAD ran with D3 dispersion. The slab is Mo99, with its lowest 45 atoms held, in a cell of 1.67 nm² by 30 Å, with a dipole correction. Its k-mesh is 2×2 shifted for structures and 2×2 shifted for energies, which are extrapolated from a Gaussian smearing of 0.2 eV. Each energy had a search for lower electronic states. rev-vdW-DF2's also tested for a magnet, and the other methods have spin only where it found one. In a bond or a structure the slab's atoms are marked (s) and the layer's (l), and z is from the slab's highest atom under the layer alone. Atoms count as bonded within 1.22 times the sum of their covalent radii plus 0.1 Å, and hollows of different stacking aren't told apart. Wavenumbers are with the slab held still, so by the reduced mass the stretch of a bond to one of its atoms is too low, by up to about half where that atom is much the lighter. The layer is held still too, so the stretch of a heavy atom's bond to one of its light atoms can be several times too low. The layer serves as the surface. Its atoms stay near their places in the lowest arrangement found in which all touch the slab, and none of the slab's moves by over about 1.8 Å. Each energy is taken against that layer alone. Whatever the equation names is added to the whole layer. Whether such a layer would form, or last at a process's temperature, isn't tested here.", "the_layer_alone_in_rev-vdW-DF2": {"copies_by_their_bonds": {"B to 3 Mo": 16, "B to 4 Mo": 10, "B to 1 Mo": 1}, "contacts_of_bonding_length_between_copies": {"B–B": 43}}, "known_errors": ["Against 9 binding energies of H, O and small molecules on Ru, Rh and Ir, derived from measurements, the mean absolute error was 0.33 eV (29% of the mean size) in rev-vdW-DF2, 0.49 (43%) in r²SCAN+rVV10, 0.33 (29%) in optB88-vdW and 0.29 (25%) in RPBE. In rev-vdW-DF2, all of them were too strong. RPBE's error is mostly that of NH₃ and two alkanes, which it binds too weakly or not at all. In rev-vdW-DF2, 7 differences between them of over 0.2 eV (0.61 on average) were 25% off, and 100% had the right sign. So rev-vdW-DF2 missed our pass mark (0.2 eV and 25%, with differences under 50% off and 85% right in sign). Trends between faces are barely tested. No measured case had a halogen, a precursor or a large ligand, or was on Mo or a compound.", "In all 26 whole reactions that were checked against tabulated enthalpies (of metal halides, carbonyls and RuO₄), all four methods put the way from the gaseous precursor to the film too far uphill, by a mean 1.6 to 1.9 eV a molecule (47% to 57% of the mean size). Their spread doesn't show this error, and how it's shared among the steps is unknown.", "That check is of clean faces. Among spectators only two values were checked, water's binding among O on Ru and CO's barrier to burning among O on Rh (with 0.44 of a layer, against the measured 0.5), and the mean absolute error was 0.18 eV (20% of the mean size) in rev-vdW-DF2, 0.33 (37%) in r²SCAN+rVV10, 0.18 (21%) in optB88-vdW and 0.27 (30%) in RPBE. These are too few for a pass.", "A lower arrangement may exist. A fragment that is no step's reactant has seldom had such a start.", "Of 161 random states and tops on covered faces, a search twice as long from another seed found one lower by over 0.1 eV for 29 (18%), by 1.12 eV at most, and only a higher one for 25. It found one for 1 of the 2 that had none.", "In 14 random cases with no spin in the narrower cells, VASP's r²SCAN+rVV10 gave the saddles' heights over their two ends within 0.008 eV of this program's on average (1.0% of their mean size), and 0.04 eV at worst."], "search": "The learned potential PET-MAD relaxed 112 starts, and then 96 changes to the lowest. The starts brought the free molecule down onto the layer, and as that could bond its centre to the surface, 72 more were docked. Another learned potential relaxed the lowest again, with more starts. DFT relaxed 3 of the proposed structures. The given state is from one that was taken from the path of a step.", "reaction": "Mo((CH3)3CN)2(N(CH3)2)2(g) → Mo((CH3)3CN)2(N(CH3)2)2*", "its_energy_eV": {"covered": {"rev-vdW-DF2": -4.21, "r²SCAN+rVV10": -4.38, "optB88-vdW": -4.22, "RPBE": -0.66, "range": "3.72 eV, 110% of their mean size (0.17 eV without RPBE)", "signs": "agree"}, "clean": {"rev-vdW-DF2": -4.97, "r²SCAN+rVV10": -5.71, "optB88-vdW": -4.96, "RPBE": -0.73}}, "rise_from_the_clean_face_eV": {"rev-vdW-DF2": 0.77, "r²SCAN+rVV10": 1.33, "optB88-vdW": 0.74, "RPBE": 0.07, "range": "1.26 eV, 173% of their mean size (0.59 eV without RPBE)", "signs": "agree"}, "in_rev-vdW-DF2": {"bonded": "Mo to 5 B and 1 Mo; N to 1 B (×3)", "bonded_on_the_clean_face": "Mo to 5 Mo; N to 1 Mo (×4); C to 1 Mo; H to 1 Mo", "bonds_to_the_slab_Å": {"Mo1–B(l)": [2.35, 2.49, 2.54, 2.58, 2.66], "Mo1–Mo(s)": [3.43], "N29–B(l)": [1.44], "N34–B(l)": [1.54], "N43–B(l)": [1.51]}, "own_bonds_Å": {"C2–C6": 1.54, "C6–C7": 1.54, "C6–C11": 1.54, "Mo1–N15": 1.76, "C6–N15": 1.45, "C16–C20": 1.54, "C20–C21": 1.54, "C20–C25": 1.53, "Mo1–N29": 2.05, "C20–N29": 1.5, "Mo1–N34": 2.39, "C30–N34": 1.48, "N34–C35": 1.47, "Mo1–N43": 2.29, "C39–N43": 1.47, "N43–C44": 1.48}, "bader_charge_e": -1.21, "bader_charges_e": {"Mo1": 1.75, "C2": 0.03, "C6": 0.38, "C7": 0.03, "C11": 0.03, "N15": -1.0, "C16": 0.02, "C20": 0.34, "C21": 0.01, "C25": 0.02, "N29": -1.46, "C30": 0.28, "N34": -1.31, "C35": 0.31, "C39": 0.3, "N43": -1.35, "C44": 0.3}, "work_function_eV": {"the_layer_alone": 5.05, "with_it": 3.58}, "structure_Å": "Mo1 0.00 0.00 2.54; C2 0.90 -1.25 6.22; H3 1.50 -1.44 7.12; H4 0.67 -2.22 5.76; H5 -0.05 -0.79 6.53; C6 1.67 -0.32 5.27; C7 3.06 -0.89 4.92; H8 3.67 -0.95 5.83; H9 2.99 -1.90 4.48; H10 3.56 -0.24 4.19; C11 1.86 1.02 6.01; H12 2.25 0.81 7.02; H13 0.91 1.56 6.11; H14 2.59 1.66 5.50; N15 0.91 -0.12 4.05; C16 -4.21 -0.45 3.33; H17 -3.88 -1.47 3.09; H18 -4.91 -0.49 4.18; H19 -4.77 -0.08 2.45; C20 -3.04 0.49 3.66; C21 -3.63 1.91 3.82; H22 -4.53 1.84 4.45; H23 -2.93 2.60 4.30; H24 -3.94 2.32 2.85; C25 -2.40 0.11 5.00; H26 -3.15 0.22 5.81; H27 -1.55 0.76 5.22; H28 -2.05 -0.93 5.00; N29 -2.01 0.40 2.58; C30 0.97 -3.12 3.08; H31 0.85 -4.19 2.84; H32 1.13 -3.01 4.16; H33 1.86 -2.73 2.56; N34 -0.23 -2.37 2.66; C35 -1.38 -2.92 3.40; H36 -2.30 -2.44 3.07; H37 -1.47 -4.01 3.21; H38 -1.24 -2.76 4.48; C39 -0.66 3.18 3.09; H40 -0.35 4.23 2.91; H41 -1.62 3.02 2.60; H42 -0.75 3.01 4.17; N43 0.35 2.26 2.54; C44 1.67 2.65 3.08; H45 1.59 2.75 4.16; H46 1.97 3.62 2.64; H47 2.43 1.91 2.82; Mo(s) -0.50 0.83 -0.75; B(l) 0.50 -1.06 0.34; B(l) -2.22 0.44 1.15; B(l) -1.20 -0.96 0.48; B(l) 1.26 0.53 0.63; B(l) 0.40 2.02 1.05; B(l) -0.43 -2.42 1.13"}, "doubts": ["Some of these results are doubtful; see the notes after them."], "notes_on_the_results": {"doubts": ["In rev-vdW-DF2 1 of 3 starts of Mo((CH3)3CN)2(N(CH3)2)2* didn't stay as they were. The lowest of those became Mo((CH3)3CN)2(N(CH3)2)* + N(CH3)2*, 0.29 eV below the given state, which may be short-lived.", "In rev-vdW-DF2 3 of 7 starts of Mo((CH3)3CN)2(N(CH3)2)2* on the clean face didn't stay as they were. The lowest of those became Mo((CH3)3CN)2(N(CH3)2)* + N(CH3)2*, 1.67 eV below the given state, which may be short-lived."]}, "run_times": ["a search for a fragment's layers with the learned potential PET-MAD (139 atoms): 2,822 s on 16 vCPUs (AMD EPYC).", "anneals by molecular dynamics, and relaxations with a learned potential, and not DFT (126 atoms): 32 s on one shared H100.", "relaxations with a learned potential, and not DFT, 2 runs (126 to 173 atoms): 2 to 51 s each on one shared H100.", "rev-vdW-DF2 relaxation of a slab in our DFT code, 8 runs (126 to 173 atoms): 224 to 1,500 s each on 16 vCPUs (AMD EPYC, Intel Xeon).", "rev-vdW-DF2 single point on a slab in our DFT code, with a search for lower electronic states, 4 runs (126 to 173 atoms): 75 to 2,832 s each on 16 vCPUs (AMD EPYC, Intel Xeon).", "a search for a fragment's poses with the learned potential PET-MAD (173 atoms): 2,772 s on 16 vCPUs (AMD EPYC).", "r²SCAN+rVV10 single point on a slab in our DFT code, with a search for lower electronic states, 2 runs (126 to 173 atoms): 427 to 829 s each on 16 vCPUs (AMD EPYC, Intel Xeon).", "optB88-vdW single point on a slab in our DFT code, with a search for lower electronic states, 2 runs (126 to 173 atoms): 133 to 279 s each on 16 vCPUs (AMD EPYC, Intel Xeon).", "RPBE single point on a slab in our DFT code, with a search for lower electronic states, 2 runs (126 to 173 atoms): 105 to 209 s each on 16 vCPUs (Intel Xeon).", "rev-vdW-DF2 force constants of an adsorbate by finite differences in our DFT code, 8 runs (173 atoms): 1,528 to 7,045 s each on 16 vCPUs (AMD EPYC, Intel Xeon)."]}